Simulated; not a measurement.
{"formula": "Y2GaBi", "space_group": "Cmcm", "property": "optical response and colour of a metal", "method": {"name": "r²SCAN+rVV10", "program": "dft", "known_error": "In our tests on 21 metals, its reflectance near 633 nm missed the measured one by 4 percentage points in the median, but by 19 to 28 in copper, TiN and AuAl₂, and in an earlier test by 38 in VN."}, "notes": ["The spectrum is that of independent particles, without local fields or spin–orbit coupling. The free electrons' damping isn't calculated, but taken as 0.1 eV. The transitions between bands are smeared by 0.1 eV, and their lifetimes, which would smooth peaks and dips, are left out.", "A reflectance is a flat surface's at normal incidence, and the colour is that of its mirror reflection in daylight. They and ε are means over polarisations. The film is free-standing and has that mean ε, and the sunlight is AM1.5G. The sphere is far smaller than the wavelength, and a value for a range is a mean over photon energy.", "The lowest plasmon is taken as the first energy at which ε₁ rises through zero with an ε₂ under 2, or under 5 if that zero is sharp. The strongest peak of energy loss can lie far higher. Over 8 eV ε₁ often grazes zero, so the plasmon can be many eV wide, and another zero could have counted. Its energy hasn't been tested against measurement."], "structure": {"cell": {"a": 4.437, "b": 23.373, "c": 4.257}, "sites": [["Y", "4c", 0, 0.0587, 0.25], ["Y", "4c", 0, 0.3252, 0.25], ["Ga", "4c", 0, 0.4644, 0.25], ["Bi", "4c", 0, 0.1893, 0.25]], "relaxed_in": "r²SCAN+rVV10", "starting_structure": "a calculated one from the Alexandria database"}, "values": {"unscreened_plasma_energy_of_free_electrons_eV": 2.28, "least_unscreened_plasma_energy_over_polarisations_eV": 1.37, "polarisation_of_plasmon_and_onset": "along a", "lowest_plasmon_eV": 14.11, "interband_onset_eV": null, "reflectance_percent": {"450 nm": 40, "550 nm": 44, "633 nm": 45, "650 nm": 44}, "permittivity_at_633_nm": {"ε1": 7.1, "ε2": 16}, "interband_ε2": {"0.5 eV": 16, "0.75 eV": 17, "1 eV": 21, "1.25 eV": 14, "1.5 eV": 14, "2 eV": 16, "3 eV": 11, "5 eV": 11}, "colour_CIELAB": {"L*": 72, "a*": -1, "b*": 4, "C*": 4}, "sunlight_absorbed_by_an_opaque_piece_percent": 55, "daylight_through_a_10_nm_film_percent": 30, "width_of_hyperbolic_range_eV": 0.0, "absorption_of_a_small_sphere_in_water_um2_per_um3": {"400 to 700 nm": 15, "700 to 1350 nm": 5.7}, "mean_interband_ε2_from_800_to_2500_nm": 16}, "ground_state": {"method": "r²SCAN+rVV10", "program": "dft", "energy_above_hull_meV_per_atom": 62, "magnetic_order": "none"}, "notes_on_the_results": {"notes": ["The free electrons' plasma energy is 2.28 eV (2.6 along a, 1.4 along b and 2.6 along c). The plasmon is given for light polarised along a, where the crystal conducts best. That polarisation's ε₁ first rises through zero at 0.59 eV, but with an ε₂ of 17 that is too damped to count as a plasmon. The lowest zero that is sharp, or has little loss, is the plasmon at 14.11 eV.", "Up to 8 eV, the mean ε₂ of the transitions between bands has a local peak of 21 at 1.0 eV. For light polarised along a, the ε₂ of the transitions between bands is already over 1 at 0.3 eV, the lowest energy that is looked at, so no onset is given. A clear window, in which it stays under 1 just above the plasmon, is looked for only where the plasmon lies under 5 eV.", "At 633 nm, by axis, ε is 7.1 + 12i along a, 7.6 + 21i along b and 6.6 + 16i along c. Depending on the polarisation, it reflects 40% along a, 50% along b and 45% along c, a contrast of 10 points.", "The absorption of a small sphere of it in water has no strong, clear peak between 0.5 and 5 eV, but rises to 48 μm² per μm³ by 5 eV. The sphere's plasmon needs ε₁ near −3.5 and a small ε₂.", "From 4.64 eV to 4.96 eV, ε₁ is negative for one polarisation and positive for another, and that is the widest of several such stretches. But to count as hyperbolic it has to be larger in size than ε₂ in both, and no such range is 0.05 eV wide. Within that stretch it comes nearest at 4.80 eV, where ε is 0.75 + 12i along a, 1.0 + 9.8i along b and −1.2 + 11i along c."]}, "run_times": {"this_property": ["r²SCAN+rVV10 single point with independent-particle optics (8 atoms, 288 k-points, 144-point k-mesh for the optics, 133 bands, k·p interpolation between the k-points): 1.8 min on 4 vCPUs (AMD EPYC)."]}}